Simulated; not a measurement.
{"formula": "Bi2ZnB2O7", "space_group": "Pba2", "property": "the band gap in the modified Becke–Johnson potential, a semilocal stand-in for a hybrid", "method": {"name": "the mBJ potential, starting from the crystal as relaxed in r²SCAN", "program": "VASP 6.6.1", "run_in": "mBJ", "in_general": "Tran and Blaha's potential (2009) is made for gaps. It is self-consistent on the ground state's structure and magnetic order, without spin–orbit coupling. In our tests against measured gaps, it erred by 0.2 eV without bias for 29 common s–p semiconductors, where r²SCAN was 0.55 too low. mBJ averaged 0.7 too low for wide-gap insulators, 0.4 for empty d shells and 1.3 for copper(I). Open d shells can be far off. VASP gives the potential and its levels, and our own scripts find the band edges.", "caveats": ["The authors of mBJ fitted its two parameters to the measured band gaps of 23 solids, and this crystal may have been among them."]}, "structure": {"cell": {"a": 10.831, "b": 11.009, "c": 4.903}, "sites": [["Bi", "4c", 0.0155, 0.1873, 0.0023], ["Bi", "4c", 0.1801, 0.5326, 0], ["Zn", "4c", 0.2411, 0.2597, 0.5111], ["B", "4c", 0.015, 0.6271, 0.4575], ["B", "4c", 0.1159, 0.9802, 0.4974], ["O", "2a", 0, 0, 0.622], ["O", "2b", 0, 0.5, 0.3675], ["O", "4c", 0.0212, 0.6411, 0.7533], ["O", "4c", 0.0861, 0.2981, 0.3336], ["O", "4c", 0.1306, 0.672, 0.3158], ["O", "4c", 0.1346, 0.0234, 0.2424], ["O", "4c", 0.198, 0.9158, 0.6453], ["O", "4c", 0.2, 0.175, 0.8443]], "relaxed_in": "r²SCAN", "starting_structure": "a measured one from the Crystallography Open Database"}, "values": {"band_gap_in_mBJ_in_eV": 3.8, "excess_of_the_least_direct_gap_over_the_band_gap_in_mBJ_in_eV": 0.22}, "notes_on_the_results": {"notes": ["Band gap in mBJ, by VASP, on the structure that r²SCAN gave: 3.80 eV, indirect, from Γ to the zone-boundary point k = (0, 0, 0.5). The least direct gap is 4.03 eV, at the zone-boundary point k = (0, 0, 0.5). Here k is in the reciprocal axes of the conventional cell.", "The potential's strength c, which follows from the cell's mean of |∇ρ|/ρ, is 1.40. Becke and Johnson's own potential has c = 1.", "Band gap in r²SCAN itself, by our DFT code in the ground state: 2.96 eV, indirect, from Γ to the zone-boundary point k = (0, 0, 0.5)."]}, "run_times": {"this_calculation": ["VASP, mBJ ground state and band-edge search (48 atoms, 16 k-points): 39 min on 16 vCPUs (AMD EPYC)."]}}